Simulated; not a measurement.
{"formula": "Y2NiTiO6", "space_group": "R3", "property": "magnetic ordering temperature, exchange couplings and magnons", "method": {"name": "r²SCAN+U (U = 2.4 eV on Ni and 1.4 eV on Ti) fit to collinear orders' energies, with a classical Monte Carlo", "program": "The DFT code and UppASD 6.0.2", "known_error": "On oxides and fluorides with a U it was mostly too low, and came within a quarter of the measured ordering temperature for 7 of 9 in our first test but only 1 of 11 in a second, where it gave 0.1 to 2 times the measured one, and it was far too high for a ferromagnetic iodide."}, "notes": ["The couplings are from the energies of collinear orders, with the relaxed crystal held. 12 runs were made, in cells of up to 40 atoms. The k-meshes have 24 to 49 points.", "The magnons are from linear spin-wave theory without anisotropy.", "The Curie–Weiss temperature is much rougher than an ordering temperature, and can have the wrong sign where couplings compete.", "A coupling's neighbours are the number of such pairs that an atom of its first site has, on average.", "With the same couplings, quantum spins S would have mean-field and Curie–Weiss temperatures (S + 1)/S times as large as these classical ones.", "With a U the couplings and magnons may still be too strong. Classical spins order too low, which can hide that in the temperature.", "The remaining notes are on the crystal's structure and ground state.", "In our tests on oxides of divalent Mn or Ni, the gap in r²SCAN with a U was mostly too narrow, by up to 1.8 eV.", "r²SCAN+U can choose the wrong magnetic order, or give one to a crystal that really has none."], "structure": {"cell": {"a": 5.44, "c": 13.632}, "sites": [["Y", "3a", 0, 0, 0], ["Y", "3a", 0, 0, 0.4985], ["Ni", "3a", 0, 0, 0.7238], ["Ti", "3a", 0, 0, 0.2241], ["O", "9b", 0.0691, 0.7339, 0.2932], ["O", "9b", 0.0758, 0.36, 0.7961]], "relaxed_in": "r²SCAN+U (U = 2.4 eV on Ni and 1.4 eV on Ti)", "starting_structure": "a calculated one from the Alexandria database"}, "values": {"neel_temperature_K": 6.6, "mean_field_temperature_K": 7.9, "curie_weiss_temperature_K": -5.5, "model_keeps_the_order": true, "magnon_bandwidth_meV": 2.2, "fastest_magnon_speed_km_per_s": 1.2, "mean_spins_with_what_they_induce_μB": {"Ni": 2.0}, "chief_couplings": [{"pair": "Ni–Ni", "distance_Å": 5.44, "neighbours": 6, "spins": "parallel", "J_meV": 0.05}, {"pair": "Ni–Ni", "distance_Å": 5.52, "neighbours": 6, "spins": "opposed", "J_meV": -0.01}, {"pair": "Ni–Ni", "distance_Å": 7.75, "neighbours": 6, "spins": "opposed", "J_meV": -0.28}]}, "ground_state": {"method": "r²SCAN+U", "program": "dft", "energy_above_hull_meV_per_atom": 54, "magnetic_order": "antiferromagnetic"}, "notes_on_the_results": {"notes": ["They are fitted to E = −Σ J e·e over pairs of unit vectors, so a positive J favours parallel spins. There are 3 couplings, out to 7.8 Å, which take in those of longer bonds. The fit misses the energies by 0.00 meV per spin, where those energies span 1.9 meV per spin.", "All of one atom's couplings add up to: Ni +2.04 meV. In such a sum each counts as positive where it favours this order. In the model, parallel spins lie 1.7 meV per spin above this order, with the structure held.", "In the model this order is stable against every small turn, so no spiral, canting or other order lies lower."]}, "run_times": {"this_property": ["r²SCAN+U single point, 2 runs (20 atoms, 49 k-points, spin-polarised): 24 to 30 s each on 4 vCPUs (Intel Xeon).", "r²SCAN+U single point, 10 runs (spin-polarised): from 9 s (20 atoms, 36 k-points) to 64 s (40 atoms, 24 k-points) on 16 vCPUs, summing to 3.8 min.", "UppASD, classical Heisenberg Monte Carlo temperature scan with the model's ground state and spin waves (2 spins and 18 couplings per cell, supercells of some thousands of spins): 21 s on 16 vCPUs (AMD EPYC).", "Together these used 70 vCPU-minutes."]}}